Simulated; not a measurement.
{"step": "CH3CH2C* → CH3CHC* + H*", "face": "ScSi(010)", "about": "Part of a network of reactions for the thermal atomic layer deposition of ScSi on itself. The slab was cut from the crystal at rev-vdW-DF2's lattice (a = 3.975, b = 9.870, c = 3.658 Å), and is 7.6 Å thick, with its lowest 50% of atoms held and Sc and Si outermost. In rev-vdW-DF2 it had the lowest surface energy of 26 endings of 9 low-index faces that aren't polar, each in its smallest cell, at chemical potentials midway between those of the film's equilibria with its two neighbouring solids. In rev-vdW-DF2's tests of this slab with Cl, CO and an adatom, a finer k-mesh than the energies' moved an energy of adsorption by up to 0.01 eV (0.6%), a wider cell (where the site was the same) by 0.007 eV (0.3%), and more held layers by 0.02 eV (1.1%), where the percentages are of those energies' mean size. Its low work function can bring the program's warning of density in the vacuum, but 7.5 Å more vacuum moved the energies of HN(CH₃)₂, CH₃ and Br by at most 0.001 eV (0.1% of their binding).", "method": "Plane-wave PAW DFT in our DFT code. rev-vdW-DF2 made the structures and vibrations, from starts that learned potentials proposed, and r²SCAN+rVV10, optB88-vdW and RPBE are single points on those structures. optB88-vdW is close kin to rev-vdW-DF2, so their agreement shows little, and RPBE has no dispersion, so it binds large fragments too weakly. A star marks what is adsorbed. Each fragment is alone in its cell on a clean face, where a film that grows is crowded and rough. Energies are electronic, with no zero-point energy unless they say so. The slab is Sc32Si32, with its lowest 32 atoms held, in a cell of 1.16 nm² by 25 Å, with a dipole correction. Its k-mesh is 2×2 shifted for structures and 3×3 for energies, which are extrapolated from a Gaussian smearing of 0.2 eV. Each energy had a search for lower electronic states. rev-vdW-DF2's also tested for a magnet, and the other methods have spin only where it found one. Wavenumbers are with the slab held still, so by the reduced mass the stretch of a bond to one of its atoms is too low, by up to about half where that atom is much the lighter. Reactants and products are each at their lowest found, and apart, from runs that aren't among those timed here. Atoms count as bonded within 1.22 times the sum of their covalent radii plus 0.1 Å, and hollows of different stacking aren't told apart.", "search": "The learned potential PET-MAD began 18 scans and 40 guesses with the bonds half made, and refined the lowest, which it also tried at 24 other places. Another learned potential climbed from 32 copies of the lowest tops. DFT tried 3 of the lowest paths, and a lower one may exist. Moves between sites and conformers are taken to be faster than the step. One calculator jumped between all these structures, which is the likely cause of any warning on its trajectory's energy.", "known_errors": ["Against 15 barriers of small molecules on Ru, Rh, Ir and NiAl, derived from measurements (three are those of functionals that match molecular beams, one of them RPBE), the mean absolute error was 0.41 eV (46% of the mean size) in rev-vdW-DF2, 0.50 (55%) in r²SCAN+rVV10, 0.35 (39%) in optB88-vdW and 0.16 (18%) in RPBE. On average rev-vdW-DF2 put the 7 from the gas 0.56 eV (77%) too low, the 5 splittings on the surface 0.29 eV (31%) too low and the 3 recombinations 0.28 eV (22%) too high. In rev-vdW-DF2, 29 differences between them of over 0.2 eV (0.87 on average) were 58% off, and 86% had the right sign. So rev-vdW-DF2 missed our pass mark (0.2 eV and 25%, with differences under 50% off and 85% right in sign). RPBE met it. Trends between faces are barely tested. No measured case had a halogen, a precursor or a large ligand, or was on Mo or a silicide.", "A random 162 steps were searched again on PET-MAD alone, about three times as hard and from another seed. In rev-vdW-DF2 its top was over 0.1 eV lower (about 14% of a typical barrier) in 24, and that much higher in 11. Only 10 of the lower ones were converged saddles that lead to the products, and those were at most 0.5 eV lower.", "As a test of the program alone, VASP made r²SCAN+rVV10 single points on the same structures for 1099 steps of smaller fragments without spin. Its barriers differed from our DFT code's by a mean 0.004 eV (0.6% of their mean size), and by at most 0.03."], "outcome": "The top is a saddle that was converged on DFT's forces, with a negative curvature along its mode. DFT relaxations from its two sides gave the structures before and after it. Those could stop at 0.05 eV/Å, so either may be a shelf and no true minimum.", "top_above_the_reactants_eV": {"rev-vdW-DF2": 0.69, "r²SCAN+rVV10": 0.7, "optB88-vdW": 0.67, "RPBE": 0.8, "range": "0.13 eV, 18% of their mean size (0.03 eV without RPBE)"}, "reaction_energy_eV": {"rev-vdW-DF2": -0.05, "r²SCAN+rVV10": -0.1, "optB88-vdW": -0.1, "RPBE": 0.02, "range": "0.12 eV, of values near zero (0.05 eV without RPBE)", "signs": "too near zero to tell"}, "rates": {"about": "By transition-state theory, at kT/h over the highest in free energy of the top and the two sides, with no tunnelling, diffusion or count of equivalent paths. Where two fragments meet, a constant is per site, and is to be multiplied by both coverages. The adsorbate's atoms vibrate harmonically on a rigid slab, with imaginary modes and those under 50 cm⁻¹ raised to that, which understates the entropy of what is loosely bound.", "°C": [200, 300, 400], "forward": {"rev-vdW-DF2_zero_point_change_to_the_top_eV": -0.18, "rev-vdW-DF2_prefactor_over_the_top_at_300_°C_per_s": "5.5e+12", "log10_rate_constant_per_s": {"rev-vdW-DF2": [7.2, 8.2, 9.0], "r²SCAN+rVV10": [7.1, 8.1, 8.9], "optB88-vdW": [7.5, 8.4, 9.2], "RPBE": [6.0, 7.3, 8.2], "range": [1.5, 1.1, 1.0], "range_without_RPBE": [0.4, 0.3, 0.3]}}, "backward": {"rev-vdW-DF2_zero_point_change_to_the_top_eV": 0.03, "rev-vdW-DF2_prefactor_over_the_top_at_300_°C_per_s": "5.7e+12", "log10_rate_constant_per_s": {"rev-vdW-DF2": [4.5, 5.9, 7.0], "r²SCAN+rVV10": [3.9, 5.4, 6.5], "optB88-vdW": [4.2, 5.7, 6.8], "RPBE": [4.1, 5.6, 6.7], "range": [0.6, 0.5, 0.5], "range_without_RPBE": [0.6, 0.5, 0.5]}}}, "in_rev-vdW-DF2": {"apart": {"CH3CH2C*": "C to 2 Sc and 2 Si; C to 1 Sc; H to 1 Sc", "CH3CHC*": "C to 3 Sc and 1 Si; C to 2 Sc; H to 1 Sc (×2); C to 1 Sc", "H*": "H to 2 Sc"}, "along_the_path": {"before": {"eV_against_the_top_on_the_structures_mesh": -0.61, "parting_C2–H4_Å": 1.16, "bonded": "C to 2 Sc and 1 Si; C to 1 Sc; H to 1 Sc"}, "top": {"eV_against_the_top_on_the_structures_mesh": 0.0, "parting_C2–H4_Å": 1.91, "bonded": "C to 2 Sc and 1 Si; C to 1 Sc; H to 1 Sc"}, "after": {"eV_against_the_top_on_the_structures_mesh": -0.47, "parting_C2–H4_Å": 3.31, "bonded": "C to 2 Sc and 1 Si; C to 1 Sc (×2); H to 2 Sc"}}, "at_the_top": {"bonds_to_the_slab_Å": {"C1–Si(s)": [1.91], "C1–Sc(s)": [2.22, 2.36], "C2–Sc(s)": [2.61], "H4–Sc(s)": [1.92]}, "own_bonds_Å": {"C1–C2": 1.4, "C2–H3": 1.1, "C2–C5": 1.52, "C5–H6": 1.11, "C5–H7": 1.12, "C5–H8": 1.1}, "bader_charge_e": -1.88, "bader_charges_e": {"C1": -1.32, "C2": -0.06, "H3": 0.02, "H4": -0.43, "C5": -0.03, "H6": -0.05, "H7": -0.04, "H8": 0.02}, "work_function_eV": {"clean": 2.93, "with_it": 3.08}, "d_band_centre_of_the_bonded_atoms_when_clean_eV": 1.38, "largest_move_of_a_slab_atom_Å": 0.22, "wavenumbers_cm-1": "576i 111 150 216 242 295 398 423 533 634 888 925 1008 1021 1233 1290 1301 1379 1413 1465 2752 2847 2987 3004", "structure_Å": "C1 0.00 0.00 1.10; C2 0.44 0.76 2.19; H3 0.78 0.21 3.07; H4 2.26 1.30 1.95; C5 -0.02 2.18 2.50; H6 -1.11 2.28 2.30; H7 0.57 2.93 1.93; H8 0.13 2.45 3.56; Si(s) -0.53 0.68 -0.60; Sc(s) 2.09 0.58 0.17; Sc(s) -0.23 -1.96 0.07"}}, "run_times": ["a search for a fragment's poses with the learned potential PET-MAD (72 atoms): 578 s on 16 vCPUs (Intel Xeon).", "a search for a step's saddles with the learned potential PET-MAD (72 atoms): 1,013 s on 16 vCPUs (Intel Xeon).", "rev-vdW-DF2 search for a saddle and its ends in our DFT code, with the learned potential PET-MAD choosing the steps (72 atoms): 495 s on 16 vCPUs (AMD EPYC).", "rev-vdW-DF2 relaxation of a slab in our DFT code (64 atoms): 66 s on 16 vCPUs (Intel Xeon).", "rev-vdW-DF2 single point on a slab in our DFT code, with a search for lower electronic states, 3 runs (64 to 72 atoms): 26 to 360 s each on 16 vCPUs (AMD EPYC, Intel Xeon).", "r²SCAN+rVV10 single point on a slab in our DFT code, with a search for lower electronic states, 2 runs (64 to 72 atoms): 99 to 378 s each on 16 vCPUs (AMD EPYC, Intel Xeon).", "optB88-vdW single point on a slab in our DFT code, with a search for lower electronic states, 2 runs (64 to 72 atoms): 34 to 59 s each on 16 vCPUs (AMD EPYC, Intel Xeon).", "RPBE single point on a slab in our DFT code, with a search for lower electronic states, 2 runs (64 to 72 atoms): 44 to 48 s each on 16 vCPUs (Intel Xeon).", "searches for saddles and their ends with a learned potential, and not DFT (72 atoms): 24 s on one shared H100.", "rev-vdW-DF2 force constants of an adsorbate by finite differences in our DFT code, 2 runs (72 atoms): 586 to 729 s each on 16 vCPUs (Intel Xeon)."]}